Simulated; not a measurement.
{"formula": "CaCu2O3", "space_group": "Cmmm", "property": "phonon spectrum", "method": {"name": "harmonic phonons by finite displacements in r²SCAN", "program": "Our DFT code for the forces and phonopy 4.13 for the interpolation, with our own scripts for the force constants and sums", "known_error": "In our tests of r²SCAN, 11 of 136 crystals with a measured structure had an imaginary mode, and in 7 crystals whose lowest mode was at 20i to 73i cm⁻¹, VASP's lay within 9 cm⁻¹ of it."}, "notes": ["The force constants are from frozen waves at 18 distinct wavevectors, on a superlattice that is at least 12 Å across.", "Its magnetic state has less symmetry than its space group, as has any distortion that comes with it, which can split modes, and where it makes two kinds of one named point, the softer is listed.", "The LO–TO splitting is from Born charges and ε∞ found by perturbation theory in our DFT code with PBEsol+U, on the crystal as relaxed in PBEsol+U, with a U of 7 eV on Cu, so the longitudinal modes and the highest frequency are less sure than the rest.", "The optical frequencies at Γ are without the shift of the longitudinal modes.", "The zone's boundary is listed only where a wave doubles the cell.", "The dispersion's lines are in the reciprocal axes of the conventional cell, and run from Γ up to the wave that doubles the primitive cell. A point with * is interpolated, which is least sure for the lowest branches, and can make a real mode imaginary. At ζ = 0 the longitudinal modes have their shift for that direction. The moments make some equivalent directions unlike. Each line is only one of those, and its indices don't say which.", "A negative frequency is an imaginary one.", "Wavevectors q are in the reciprocal axes of the conventional cell. After ≡ comes the shortest equivalent one.", "The remaining notes are on the crystal's structure and ground state.", "r²SCAN can choose the wrong magnetic order, or give one to a crystal that really has none."], "caution": "Some of these results are doubtful; see the notes after them.", "structure": {"cell": {"a": 3.871, "b": 11.393, "c": 3.224}, "sites": [["Ca", "2a", 0, 0, 0], ["Cu", "4j", 0, 0.334, 0.5], ["O", "2c", 0.5, 0, 0.5], ["O", "4j", 0, 0.166, 0.5]], "relaxed_in": "r²SCAN", "starting_structure": "a calculated one from the Open Quantum Materials Database"}, "values": {"has_imaginary_modes": true, "most_imaginary_frequency_cm-1": -14, "most_imaginary_at": "q = (1, 0, 0) ≡ (0, 1, 0)", "highest_frequency_cm-1": 688, "optical_frequencies_at_gamma_cm-1": [82, 123, 167, 191, 196, 227, 228, 260, 301, 314, 499, 521, 555, 587, 633], "highest_longitudinal_frequency_at_gamma_cm-1": 688, "frequencies_at_zone_boundary_cm-1": {"q = (1, 0, 0) ≡ (0, 1, 0)": [-14, 81, 135, 137, 149, 153, 208, 215, 215, 218, 246, 249, 303, 484, 546, 585, 593, 668], "q = (1, 0, 1/2) ≡ (0, 1, 1/2)": [76, 96, 130, 156, 184, 192, 196, 238, 285, 298, 317, 317, 332, 475, 523, 539, 587, 648], "q = (0, 0, 1/2)": [81, 87, 95, 100, 156, 185, 224, 273, 283, 288, 317, 333, 362, 498, 499, 549, 580, 623], "q = (1/2, 1/2, 0)": [83, 99, 131, 151, 170, 172, 194, 200, 205, 288, 292, 309, 321, 444, 456, 540, 555, 640], "q = (1/2, 1/2, 1/2)": [98, 133, 156, 168, 189, 246, 250, 255, 266, 289, 290, 295, 320, 433, 441, 527, 533, 630]}, "dispersion_cm-1": {"(ζ, 0, 0)": {"ζ = 0": [0, 0, 0, 82, 123, 167, 196, 203, 227, 228, 260, 314, 324, 499, 521, 587, 617, 634], "ζ = 1/4*": [39, 103, 107, 137, 161, 170, 171, 199, 211, 244, 282, 290, 339, 455, 522, 549, 568, 645], "ζ = 1/2*": [82, 111, 111, 165, 172, 185, 185, 191, 208, 253, 305, 322, 333, 417, 484, 526, 563, 638], "ζ = 3/4*": [64, 86, 132, 139, 152, 171, 193, 224, 230, 237, 260, 272, 316, 435, 518, 538, 596, 654], "ζ = 1": [-14, 81, 135, 137, 149, 153, 208, 215, 215, 218, 246, 249, 303, 484, 546, 585, 593, 668]}, "(0, ζ, 0)": {"ζ = 0": [0, 0, 0, 82, 123, 167, 191, 196, 227, 255, 260, 301, 314, 521, 540, 555, 587, 688], "ζ = 1/4*": [11, 35, 60, 79, 129, 164, 189, 198, 225, 252, 259, 301, 308, 516, 546, 554, 588, 686], "ζ = 1/2*": [13, 70, 77, 117, 140, 158, 180, 202, 221, 245, 255, 290, 302, 503, 550, 562, 590, 680], "ζ = 3/4*": [-7, 79, 104, 149, 153, 162, 171, 206, 219, 236, 251, 264, 303, 490, 547, 578, 592, 672], "ζ = 1": [-14, 81, 135, 137, 149, 153, 208, 215, 215, 218, 246, 249, 303, 484, 546, 585, 593, 668]}, "(0, 0, ζ)": {"ζ = 0": [0, 0, 0, 85, 123, 188, 191, 196, 227, 228, 301, 314, 390, 499, 521, 555, 587, 633], "ζ = 1/8*": [23, 26, 58, 122, 135, 187, 203, 209, 226, 227, 304, 313, 388, 499, 518, 554, 586, 632], "ζ = 1/4": [47, 51, 88, 116, 176, 206, 209, 225, 242, 248, 309, 310, 383, 499, 509, 552, 584, 628], "ζ = 3/8*": [71, 71, 98, 106, 163, 192, 224, 257, 273, 281, 315, 315, 374, 499, 501, 550, 581, 624], "ζ = 1/2": [81, 87, 95, 100, 156, 185, 224, 273, 283, 288, 317, 333, 362, 498, 499, 549, 580, 623]}}, "density_of_states": {"bin_width_cm-1": 40, "percent_of_modes": [0, 2, 10, 8, 14, 10, 12, 13, 3, 0, 2, 5, 4, 8, 4, 3, 3, 0], "percent_imaginary": "<0.1"}, "mean_frequency_cm-1": null, "zero_point_energy_meV_per_atom": null, "vibrational_entropy_J_per_K_mol_atoms": null, "isochoric_heat_capacity_J_per_K_mol_atoms": null}, "ground_state": {"method": "r²SCAN", "program": "our DFT code", "energy_above_hull_meV_per_atom": 41, "magnetic_order": "antiferromagnetic"}, "notes_on_the_results": {"notes": ["There are imaginary modes at 1 of the 18 wavevectors that were calculated. The lowest calculated mode is 14i cm⁻¹ at the zone-boundary point q = (1, 0, 0) ≡ (0, 1, 0). It has 43% of its kinetic energy on Cu, 38% on O and 19% on Ca, and moves the atoms mostly along c. O moves furthest. So the crystal would probably distort at 0 K, unless zero-point motion prevents it. Heat can make such a structure stable, which harmonic phonons can't show.", "The sums over the modes don't count as values, since they need every mode to be real. With every imaginary mode taken as a real one of the same size, the sums over the zone give a mean frequency of 300 cm⁻¹, a zero-point energy of 55.9 meV per atom, and at 298 K an entropy of 22.3 and a heat capacity of 20.5 J/(K·mol of atoms). The lowest gap in the spectrum runs from 390 to 415 cm⁻¹.", "The forces are those of its calculated antiferromagnetic order at 0 K.", "The remaining notes are on the crystal's structure and ground state.", "Without a U, the gap in r²SCAN of a compound with moments on an open d shell can be several times too narrow."]}, "run_times": {"this_property": ["Our DFT code, r²SCAN single point, 64 runs (spin-polarised): from 10 s (12 atoms, 192 k-points) to 68 s (24 atoms, 96 k-points) on 16 vCPUs (AMD EPYC), summing to 30 min.", "Our DFT code, r²SCAN single point, 63 runs (spin-polarised): from 32 s to 1.9 min (both of those: 48 atoms, 48 k-points) on 16 vCPUs, summing to 74 min.", "Our DFT code, PBEsol+U single point, 4 runs (12 atoms, spin-polarised): from 5 s (45 k-points, light settings) to 8 s (60 k-points) on 4 vCPUs (AMD EPYC), summing to 26 s.", "Our DFT code, PBEsol+U single point (12 atoms, 300 k-points, spin-polarised): 11 s on 16 vCPUs (AMD EPYC).", "Our DFT code, PBEsol+U search for the lowest filling of the orbitals, 2 runs (12 atoms, 18 k-points, spin-polarised, light settings): 4 to 6 s each on 4 vCPUs (AMD EPYC).", "Our DFT code, PBEsol+U relaxation (12 atoms, 60 k-points, spin-polarised, 6 steps): 15 s on 4 vCPUs (AMD EPYC).", "Our DFT code, PBEsol+U single point with band energies, 2 runs (12 atoms, 300 k-points, spin-polarised): 14 s (bands at 115 k-points) and 15 s (bands at 36 k-points) on 16 vCPUs (AMD EPYC).", "Our DFT code, PBEsol+U DFPT permittivity and Born charges with their ground state (12 atoms, 147 k-points, 600-point k-mesh for the field's response in a reduced basis, spin-polarised): 3.7 min on 16 vCPUs (AMD EPYC).", "phonopy, phonon spectrum and thermal properties from given force constants (6 atoms): 2 s on 4 vCPUs (AMD EPYC).", "phonopy, phonon density of states from given force constants (6 atoms): 1 s on 4 vCPUs (AMD EPYC).", "phonopy, phonon dispersion from given force constants (6 atoms): 1 s on 4 vCPUs (AMD EPYC).", "Together these used 29 vCPU-hours."]}}